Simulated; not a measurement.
{"formula": "Ta2NbAu2", "space_group": "I4/mmm", "property": "Mössbauer parameters", "of": {"nucleus": "197Au"}, "method": {"name": "r²SCAN", "program": "dft", "known_error": "Those of linear gold(I) were 11 to 38% too small, and those of square-planar gold(III) up to 1.9 mm/s off, most of all where the measured one is near zero."}, "notes": ["Spin–orbit coupling is left out, which can move the gradients at and beside Ta and Au. In our tests it moved some heavy elements' by next to nothing, and Bi's in Bi₂Se₃ by over half.", "The line was fitted to shifts from −1.47 to +2.45 mm/s, so one outside that range may be further off."], "structure": {"cell": {"a": 3.39, "c": 15.3}, "sites": [["Ta", "4e", 0, 0, 0.3991], ["Nb", "2a", 0, 0, 0], ["Au", "4e", 0, 0, 0.1991]], "relaxed_in": "r²SCAN", "starting_structure": "a calculated one from the Open Quantum Materials Database"}, "values": {"sites": {"Au": {"isomer_shift_mm_per_s": null, "quadrupole_splitting_mm_per_s": -1.28, "Vzz_1e21_V_per_m2": -12.1, "asymmetry": 0, "Vzz_axis": "along c (along its bonds to Nb and Ta)"}}}, "ground_state": {"method": "r²SCAN", "program": "dft", "energy_above_hull_meV_per_atom": 0, "magnetic_order": "none"}, "notes_on_the_results": {"notes": ["The parameters are for atoms at rest. Velocities are for the γ ray of 77.3 keV. The splitting has the sign of eQVzz, for the ground level's tabulated quadrupole moment Q of +547 mb (Stone, IAEA, INDC(NDS)-0833, 2021).", "At Au the isomer shift comes out as +3.89 mm/s.", "By Löwdin's projections in the DFT code, Au's d orbitals hold 9.55 electrons, and dxy + dx²−y² − (dxz + dyz)/2 − dz² is +0.04, with z along the axis of Vzz. These counts move charge from anions to cations, so they compare only between sites with like neighbours, and to about 0.03 electron. A positive imbalance makes Vzz more positive, but uneven p orbitals, which aren't counted, often outweigh it.", "The isomer shift is against a source in Pt, from the density at the nucleus by a straight line that is fitted to the measured shifts of 12 sites. It misses those by nearly a fifth of their range, so the shift isn't given as a value."]}, "run_times": {"this_property": ["r²SCAN single point with electric field gradients (5 atoms, 4,608 k-points): 60 s on 4 vCPUs (Intel Xeon).", "r²SCAN single point with electric field gradients on a coarser k-mesh as a check (5 atoms, 2,352 k-points): 30 s on 4 vCPUs (Intel Xeon).", "r²SCAN single point (5 atoms, 1,125 k-points): 12 s on 4 vCPUs (AMD EPYC).", "Together these used 6.8 vCPU-minutes."]}}